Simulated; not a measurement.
{"formula": "C4H6CaN6O8P2", "space_group": "P2_1/c", "property": "spin–orbit splittings at the band edges", "method": {"name": "r²SCAN with spin–orbit coupling", "program": "dft", "known_error": "In our tests on 11 semiconductors with no atom heavier than tellurium, r²SCAN's split-off energies were typically 5% under the measured ones (in Carrier and Wei, arXiv:cond-mat/0403409), while its gaps are usually too narrow, and its spin splittings have had only one test against measurement (Sakano et al., arXiv:1205.3005)."}, "notes": ["The bands, and so the gap, were made self-consistent with spin–orbit coupling, with no atom moved.", "The crystal has an inversion, which with time reversal keeps every level twofold, so no band's spins are split.", "Coordinates of k are in the reciprocal axes of the conventional cell.", "The remaining notes are on the crystal's structure and ground state.", "The gap in r²SCAN+rVV10 is typically 20 to 30% too narrow, by our tests."], "values": {"r²SCAN_gap_without_the_coupling_eV": 5.46, "r²SCAN_gap_with_the_coupling_eV": 5.45, "valence_top_at": "zone-boundary point k = (0, 0.5, 0.5)", "conduction_bottom_at": "zone-boundary point k = (0.5, 0.5, −0.5)", "valence_spin_splitting_meV": 0, "valence_spin_splitting_coefficient_α_eV_Å": 0, "conduction_spin_splitting_meV": 0, "conduction_spin_splitting_coefficient_α_eV_Å": 0}, "structure": {"cell": {"a": 9.984, "b": 5.206, "c": 13.779, "beta": 122.67}, "sites": [["Ca", "2a", 0, 0, 0], ["C", "4e", 0.2406, 0.1253, 0.9175], ["C", "4e", 0.4093, 0.2072, 0.3502], ["P", "4e", 0.165, -0.0168, 0.706], ["O", "4e", 0.0338, 0.1635, 0.626], ["O", "4e", 0.1665, 0.7782, 0.1639], ["O", "4e", 0.2196, 0.1298, -0.002], ["O", "4e", 0.476, 0.5681, 0.1237], ["N", "4e", 0.1678, 0.5435, 0.3292], ["N", "4e", 0.3441, 0.1249, 0.761], ["N", "4e", 0.3439, 0.2016, 0.4168], ["H", "4e", 0.0948, 0.6733, 0.3353], ["H", "4e", 0.4002, 0.1027, 0.7176], ["H", "4e", 0.3951, 0.0831, 0.4882]], "relaxed_in": "r²SCAN+rVV10", "starting_structure": "a calculated one from the Materials Cloud three-dimensional crystals database, as copied in the data set Massive Atomic Diversity"}, "ground_state": {"method": "r²SCAN+rVV10", "program": "dft", "energy_above_hull_meV_per_atom": 66, "magnetic_order": "none"}, "notes_on_the_results": {"notes": ["Without the coupling, neither edge is a threefold level that lies clear of the other bands, so no split-off energy is given."]}, "run_times": {"this_property": ["r²SCAN single point, 2 runs (54 atoms): 10 s (18 k-points) and 19 s (72 k-points) on 16 vCPUs (AMD EPYC).", "r²SCAN single point with band energies, 3 runs (54 atoms, 18 k-points): from 10 s (bands at 11 k-points) to 25 s (bands at 56 k-points) on 16 vCPUs (AMD EPYC), summing to 53 s.", "r²SCAN+SOC single point with band energies (54 atoms, 18 k-points, with a search for the band edges over many further k-points): 34 s on 16 vCPUs (AMD EPYC).", "Together these used 31 vCPU-minutes."]}}